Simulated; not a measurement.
{"formula": "Y3Ni8Sn", "space_group": "R3m", "property": "Mössbauer parameters", "of": {"nucleus": "119Sn"}, "method": {"name": "r²SCAN", "program": "dft", "known_error": "In our tests its isomer shifts missed 27 measured ones by 0.12 mm/s on average, and its splittings were typically a quarter off, and too large for tin(II)."}, "notes": ["The parameters are for atoms at rest. Velocities are for the γ ray of 23.87 keV. The splitting has the sign of eQVzz, for the excited level's tabulated quadrupole moment Q of −132 mb (Stone, IAEA, INDC(NDS)-0833, 2021).", "The hyperfine field rests on the calculated magnetic order, leaves out its orbital and dipolar parts, and isn't given as a value. At Sb in Pd₂MnSb it was 15% too large (Phys. Rev. C 13, OSTI 7362589).", "The isomer shift is against CaSnO₃ or SnO₂, from the density at the nucleus by a straight line that is fitted to the measured shifts of 27 sites. How well it ranks similar crystals hasn't been tested.", "Spin–orbit coupling is left out, which can move the gradients at and beside Sn. In our tests it moved some heavy elements' by next to nothing, and Bi's in Bi₂Se₃ by over half.", "The gradients are those of the magnetic state, whose order, uneven filling of the orbitals or slight distortion can give a site a gradient or an asymmetry that the structure's symmetry forbids."], "caution": "The crystal's structure or ground state is in some doubt; see the notes after the results.", "values": {"sites": {"Sn": {"isomer_shift_mm_per_s": 1.78, "quadrupole_splitting_mm_per_s": -0.05, "Vzz_1e21_V_per_m2": 0.66, "asymmetry": 0, "Vzz_axis": "along c (towards a neighbouring Y)", "contact_hyperfine_field_T": null}}}, "structure": {"cell": {"a": 5.002, "c": 24.446}, "sites": [["Y", "3a", 0, 0, 0], ["Y", "3a", 0, 0, 0.1273], ["Y", "3a", 0, 0, 0.5083], ["Ni", "3a", 0, 0, 0.3148], ["Ni", "3a", 0, 0, 0.8148], ["Ni", "9b", 0.1668, 0.8332, 0.3985], ["Ni", "9b", 0.1673, 0.8327, 0.8991], ["Sn", "3a", 0, 0, 0.6327]], "relaxed_in": "r²SCAN", "starting_structure": "a calculated one from the Alexandria database"}, "ground_state": {"method": "r²SCAN", "program": "dft", "energy_above_hull_meV_per_atom": 77, "magnetic_order": "ferromagnetic", "kind_of_order_is_decided_in_this_method": false}, "notes_on_the_results": {"notes": ["At Sn the calculation gives a contact hyperfine field of +1.7 T, counted as positive along the crystal's net spin moment.", "By Löwdin's projections, Sn's valence shell holds 1.40 s and 3.06 p electrons, of which the p orbital along the axis of Vzz holds 1.00 electrons, and the two across it 1.03 each on average. These counts move charge from anions to cations, so they compare only between sites with like neighbours, and to about 0.03 electron. In our tests an imbalance of under 0.2 electron followed the gradient poorly. In a few test crystals an s electron was worth about +3.6 mm/s of shift, and a p electron −0.4.", "The remaining notes are on the crystal's structure and ground state.", "The magnetic order is undecided, since the lowest states are too close to rank with confidence. DFT often gives a metal weak moments that the real one lacks, so this one's may not be real."]}, "run_times": {"this_property": ["r²SCAN single point with electric field gradients, 2 runs (12 atoms, spin-polarised): 1.9 min (500 k-points) and 3.5 min (1,323 k-points) on 16 vCPUs (Intel Xeon).", "r²SCAN single point (12 atoms, 500 k-points, spin-polarised): 81 s on 16 vCPUs (AMD EPYC).", "Together these used 1.8 vCPU-hours."]}}